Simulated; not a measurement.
{"formula": "YCuP2", "space_group": "P4/nmm", "property": "relaxed structure and formation energy", "method": {"name": "r²SCAN", "program": "dft", "known_error": "On compounds other than oxides and halides in our tests, it missed measured formation enthalpies by 0.06 eV per atom and volumes by 1.6% on average. Its competing phases and elements may have used any of our builds. Put on one zero, their energies agreed within 0.13 meV per atom in nine of ten, but about one magnetic run in fifty ended in another state."}, "notes": ["The hull is built from a list of measured and predicted phases of these elements, in the same method. Most of those were relaxed by a learned potential and then loosely by DFT, which in a few left the potential's cell as it was.", "In our tests the cohesive energies of 22 transition metals missed by 0.4 eV per atom on average, and a compound carries its elements' errors in proportion.", "The states at the Fermi level are averaged over about 0.1 eV.", "A label such as P1 counts that element's sites, in the structure's order.", "The formation energy is relative to hcp Y (ferromagnetic in r²SCAN, unlike the real metal; the moments lower that metal by about 40 meV per Y atom), fcc Cu and black P (measured enthalpies usually start from red P or else from white P, which lies higher).", "A real form can lie above another if it is made at high pressure or temperature. DFT can also misrank two forms, as r²SCAN puts rutile above anatase, and hcp Co above bcc."], "caution": "Some of these results are doubtful; see the notes after them.", "structure": {"origin_choice": 2, "cell": {"a": 3.716, "c": 9.772}, "sites": [["Y", "2c", 0.25, 0.25, 0.2688], ["Cu", "2a", 0.75, 0.25, 0], ["P", "2b", 0.75, 0.25, 0.5], ["P", "2c", 0.25, 0.25, 0.8478]], "relaxed_in": "r²SCAN", "before_relaxation": {"source": "a measured one from the Crystallography Open Database", "space_group": "Cmme", "cell": {"a": 5.289, "b": 5.346, "c": 9.692}, "sites": [["Y", "4g", 0, 0.25, 0.2658], ["Cu", "4a", 0.25, 0, 0], ["P", "4b", 0.25, 0, 0.5], ["P", "4g", 0, 0.25, 0.8414]]}}, "values": {"formation_energy_eV_per_atom": -0.986, "energy_above_hull_meV_per_atom": 29, "cohesive_energy_eV_per_atom": 4.68, "band_gap_eV": 0.0, "states_at_fermi_level_per_eV_per_atom": 0.22, "unenhanced_sommerfeld_coefficient_mJ_per_K2_per_mol_of_atoms": 0.51, "density_g_per_cm3": 5.28, "volume_Å3_per_atom": 16.87, "magnetic_order": "none", "dimensions_of_bonding": 3, "is_polar": false, "nearest_neighbours_Å": {"Cu–P": 2.38, "P–P": 2.63, "Y–P": 2.86}, "neighbours": {"Y": "8 P (4 at 2.86 and 4 at 2.93 Å) and 4 Cu at 3.22 Å", "Cu": "4 P at 2.38 Å, 4 Cu at 2.63 Å and 4 Y at 3.22 Å [CuP₄ tetrahedron, angles 103 to 113°]", "P1": "4 P at 2.63 Å and 4 Y at 2.93 Å", "P2": "4 Cu at 2.38 Å and 4 Y at 2.86 Å"}, "shortest_distances_of_other_pairs_Å": {"Y–Y": 3.72}, "lowest_mixture_of_other_formulas": [{"formula": "YCu2P2", "space_group": "P-3m1", "share_of_atoms": 0.417, "formation_energy_eV_per_atom": -0.837, "structure_is_from": "Alexandria"}, {"formula": "YP", "space_group": "Fm-3m", "share_of_atoms": 0.333, "formation_energy_eV_per_atom": -1.872, "structure_is_from": "the Materials Project"}, {"formula": "CuP2", "space_group": "P2_1/c", "share_of_atoms": 0.25, "formation_energy_eV_per_atom": -0.169, "structure_is_from": "the Materials Project"}], "energy_above_that_mixture_meV_per_atom": 29}, "measured": ["Measured at an unlisted temperature, in space group Cmme: a = 5.289 Å, b = 5.346 Å and c = 9.692 Å (Demchyna et al., Journal of Alloys and Compounds 345, 170, 2002; COD 1531280). The relaxed volume is 1.5% smaller. The relaxed crystal is more symmetric than the measured one: its cell's shape differs by strains of up to 1.3%, and its atoms are displaced by up to 0.06 Å.", "Measured on YCuP2 (Cmme): volume 17.13 Å³/atom (diffraction)."], "notes_on_the_results": {"notes": ["A learned potential took the relaxation's first steps, and DFT finished it. Its relaxation looked for no distortion of lower symmetry, except any that an order of spins or orbitals brings. A separate calculation of its harmonic phonons, in the same method, gave an imaginary mode. That may mean that the crystal would distort at 0 K, but in a metal or a magnet it can also be only an error of that calculation. These values are for the structure as given.", "The crystal's relaxation began in space group Cmme with 8 atoms in the primitive cell, and ended within 0.03 Å of the higher symmetry of space group P4/nmm.", "Through its 8 P, Y shares faces with 4 Y, edges with 4 Y and 4 Cu, and corners with 4 Y and 8 Cu. Through its 4 P, Cu shares edges with 4 Y and 4 Cu, and corners with 8 Y and 4 Cu (Cu–P–Cu 103°).", "Another structure of this formula, one built by analogy in space group Pnma, lies 18 meV per atom below the crystal. That structure has a formation energy of −1.004 eV per atom and 17.0 Å³ per atom, and is listed with 16 atoms in its primitive cell. On its own mesh of k-points, that structure's gap is zero in r²SCAN.", "The relaxed crystal is itself among the listed phases, one from the Materials Project, and the Materials Project or the COD lists a sample in its space group.", "No lower state came from starting with parallel spins.", "Its electrons could fill whole bands, but these overlap the next by at least 0.93 eV."]}, "run_times": {"relaxation_and_ground_state": ["r²SCAN single point, 5 runs (8 atoms): from 6 s (256 k-points, light settings) to 12 s (72 k-points, spin-polarised) on 4 vCPUs (AMD EPYC), summing to 49 s.", "r²SCAN relaxation, 2 runs (8 atoms): 10 s (300 k-points, 6 steps) and 11 s (845 k-points, 4 steps) on 16 vCPUs (AMD EPYC).", "r²SCAN single point with band energies (8 atoms, 324 k-points, bands at 164 k-points): 13 s on 4 vCPUs (AMD EPYC).", "Together these used 9.7 vCPU-minutes."]}}